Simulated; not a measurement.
{"formula": "La2U2O7", "space_group": "Fd-3m", "property": "magnetic ordering temperature, exchange couplings and magnons", "method": {"name": "r²SCAN+U (U = 1 eV on uranium) fit to collinear orders' energies, with a classical Monte Carlo", "program": "The DFT code and UppASD 6.0.2", "known_error": "Our tests had too few crystals with such spins to give its error."}, "notes": ["The couplings are from the energies of collinear orders, with the relaxed crystal held. 10 runs were made, in cells of up to 44 atoms. The k-meshes have 32 to 64 points. The order's distortion, which is averaged out of the structure, is left out of these runs too. It lowers the calculated order, so the model can understate that order's stability and its ordering temperature.", "The Curie–Weiss temperature is much rougher than an ordering temperature, and can have the wrong sign where couplings compete.", "With the same couplings, quantum spins S would have mean-field and Curie–Weiss temperatures (S + 1)/S times as large as these classical ones.", "With a U the couplings and magnons may still be too strong. Classical spins order too low, which can hide that in the temperature.", "The remaining notes are on the crystal's structure and ground state.", "The ground state's moments on uranium are the spins alone, without the orbital moments that spin–orbit coupling brings. The real moments on uranium, and their order, may be quite different, or they may vanish.", "In our tests on UO₂, CeO₂ and CeF₃, the gap in r²SCAN+U was about 1 to 3 eV too narrow (against the measured gaps in Chen and Kaltsoyannis, J. Phys. Chem. C 126, 11426, 2022; Lukens et al., Chemical Science, 2023; and Itoh et al., Journal of Luminescence, 2009).", "With spin–orbit coupling a gap in r²SCAN+U is usually too narrow, so it needn't be nearer the real one than the gap without.", "r²SCAN+U can choose the wrong magnetic order, or give one to a crystal that really has none."], "caution": "Some of these results are doubtful; see the notes after them.", "values": {"curie_temperature_K": null}, "structure": {"origin_choice": 2, "cell": {"a": 11.218}, "sites": [["La", "16c", 0, 0, 0], ["U", "16d", 0.5, 0.5, 0.5], ["O", "8a", 0.125, 0.125, 0.125], ["O", "48f", 0.4051, 0.125, 0.125]], "relaxed_in": "r²SCAN+U (U = 1 eV on uranium)", "starting_structure": "a calculated one from the Alexandria database"}, "ground_state": {"method": "r²SCAN+U", "program": "dft", "energy_above_hull_meV_per_atom": 10, "magnetic_order": "ferromagnetic"}, "notes_on_the_results": {"notes": ["Because of the f moments of U, none of the figures below is given as a value.", "They are fitted to E = −Σ J e·e over pairs of unit vectors, so a positive J favours parallel spins. There are 4 couplings, out to 7.9 Å, which take in those of longer bonds. Of the couplings, 2 are too small to tell from none, and taken as none. The fit misses the energies by 0.51 meV per spin, where those energies span 9.2 meV per spin. So large a misfit could hide weak couplings that matter, so the results are rough. The spins are U 2.0 μB, by the orders' net moments. Spin–orbit coupling is left out, and the functional describes the f moments of U badly, so what follows may be far from the truth.", "The chief couplings in meV, each with the first atom's number of such neighbours: U–U +2.50 (6 at 3.97 Å), −0.22 (12 at 6.87 Å).", "All of one atom's couplings add up to: U +12.3 meV.", "In the model this order is stable against every small turn, so no spiral, canting or other order lies lower.", "In a classical Monte Carlo (UppASD) it orders at 25 K, against 48 K in mean field. The Curie–Weiss temperature is +48 K for these classical spins.", "Magnons, by UppASD's linear spin-wave theory without anisotropy: their band is 18 meV wide, and the stiffness D of ħω = Dq² is 18 meV Å². That is an exchange stiffness A of 0.17 pJ/m.", "The remaining notes are on the crystal's structure and ground state.", "The gap depends on the magnetic order: on the k-points of the final runs in r²SCAN+U, an order with opposed spins at +2.7 meV per U has a gap about 0.3 eV wider than the given order's.", "A distortion to a lower symmetry shifts atoms by up to 0.03 Å, which is averaged out in the structure that is given."]}, "run_times": {"this_property": ["r²SCAN+U single point, 8 runs (spin-polarised): from 98 s (22 atoms, 4×4×4 k-mesh) to 7.0 min (44 atoms, 32 k-points) on 16 vCPUs (Intel Xeon), summing to 34 min.", "r²SCAN+U single point, 2 runs (22 atoms, 4×4×4 k-mesh, spin-polarised): 3.9 to 6.6 min each on 4 vCPUs (Intel Xeon).", "UppASD, classical Heisenberg Monte Carlo temperature scan with the model's ground state and spin waves (8 spins and 72 couplings per cell, supercells of some thousands of spins): 26 s on 16 vCPUs (AMD EPYC).", "Together these used 10 vCPU-hours."]}}